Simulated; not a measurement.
{"formula": "BaAgF6", "space_group": "P-1", "property": "band gap and magnetic moments under pressure", "method": {"name": "r²SCAN, from cells of slightly less and more volume with the shape and atoms relaxed, at 0 K", "program": "dft", "known_error": "In our tests of r²SCAN on nine mostly stiff crystals without moments, the gap's dE/d ln V was on average 1.0 eV from the measured one and its dE/dP 7 meV per GPa, though a soft crystal's error per GPa can be many times that, and those tests say nothing of a magnet's slopes."}, "notes": ["The remaining notes are on the crystal's structure and ground state.", "r²SCAN can choose the wrong magnetic order, or give one to a crystal that really has none."], "caution": "Some of these results are doubtful; see the notes after them.", "values": {"gap_slope_with_pressure_meV_per_GPa": -10.3, "gap_slope_with_log_volume_eV": 0.42, "least_direct_gap_slope_with_log_volume_eV": 0.42, "log_moment_slope_with_log_volume": -0.08, "hydrostatic_bulk_modulus_GPa": 41.0}, "structure": {"cell": {"a": 4.714, "b": 4.982, "c": 5.074, "alpha": 96.58, "beta": 98.62, "gamma": 98.28}, "sites": [["Ag", "1a", 0, 0, 0], ["Ba", "1h", 0.5, 0.5, 0.5], ["F", "2i", 0.067, 0.7573, 0.6559], ["F", "2i", 0.2308, 0.3328, 0.9407], ["F", "2i", 0.3413, 0.9388, 0.2304]], "relaxed_in": "r²SCAN", "starting_structure": "a calculated one from the Open Quantum Materials Database"}, "ground_state": {"method": "r²SCAN", "program": "dft", "energy_above_hull_meV_per_atom": 0, "band_gap_eV": 0.72, "magnetic_order": "antiferromagnetic"}, "notes_on_the_results": {"notes": ["With 2% less and more volume (steps of 0.02 in ln V), and the shape and atoms relaxed, in the same magnetic order, the pressure changes by +0.88 and −0.76 GPa, which is a bulk modulus of 41.0 GPa. Each 1% of volume changes a by 0.26%, b by 0.41% and c by 0.37%, and the angles too.", "The r²SCAN gap changes by −8 meV when squeezed and by +9 meV when stretched, so dE/d ln V is 0.42 eV and dE/dP is −10.3 meV per GPa.", "The least direct gap changes by −7 meV when squeezed and by +9 meV when stretched, so its dE/d ln V is 0.42 eV and its dE/dP is −10.1 meV per GPa.", "The integral of the spin density's size, which is 0.13 μB per atom, changes by +0.14% when squeezed and by −0.17% when stretched, so d ln m/d ln V is −0.08.", "A slope of under 1 eV in the volume is within the method's error, so even its sign is unsure.", "The remaining notes are on the crystal's structure and ground state.", "Without a U, the gap in r²SCAN of a compound with moments on an open d shell can be several times too narrow."]}, "run_times": {"this_property": ["r²SCAN relaxation in a fixed cell, 11 runs (16 atoms, 168 k-points, spin-polarised): from 24 s (2 steps) to 47 s (5 steps) on 16 vCPUs, summing to 6.5 min.", "r²SCAN single point with band energies, 3 runs (16 atoms, 168 k-points, bands at 75 k-points, spin-polarised): 26 to 30 s each on 16 vCPUs (AMD EPYC), summing to 85 s.", "Together these used 2.1 vCPU-hours."]}}